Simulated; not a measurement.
{"material": "AlN with Ca on 25% of the cation sites and V on 12.5% of the cation sites, stress-free", "series": ["AlN with 12 X on cation sites and 6 V on cation sites, in a cell of 48 formula units, stress-free: the element X changes", "AlN with 12 Ca on cation sites and 6 X on cation sites, in a cell of 48 formula units, stress-free: the element X changes", "AlN with 2n Ca on cation sites and n V on cation sites, in a cell of 48 formula units, stress-free: the number n changes"], "method": "Plane-wave PAW DFT in our DFT code, with static nuclei, in a neutral periodic cell of 48 formula units, Al30Ca12V6N48. Structures were searched with the learned potential PET-MAD, which also proposed the steps, and relaxed on r²SCAN+rVV10's forces at the k-point (¼, ¼, ¼). Values in r²SCAN, PBEsol and LDA are each relaxed again in that functional, on its own lattice, and HSE06's are single points on the r²SCAN+rVV10 structures. Energies, gaps and charges are taken on four k-points that include Γ, after a search for lower electronic states, which also tries spin in the main method, and in the others if the gap is narrow. A gap is between the last filled and the first empty level there, a defect's included. The smooth cutoff is centred at 570 eV, or 510 eV in HSE06. The cell's size and c/a are free, and it keeps its hexagonal or cubic shape. The cations are in one fixed quasi-random arrangement. Coordinations are Hoppe's effective ones, with their weighted bond lengths. Rock salt and zinc blende have a quasi-random arrangement of their own. Two cells' levels are lined up by the mean electrostatic potential at their N atoms. There is no vibrational, surface or interface energy.", "known_errors": ["The checks against measurements give mean differences, for r²SCAN+rVV10 unless another method is named. Our marks were set beforehand. A value's is in brackets, and changes between compositions or stresses have to be within 50% of their size, with 80% going the right way.", "The lattice constant a, against AlScN and GaScN films: 0.8% off on 13 values (mark 1%); the changes are 31% off; 9 of 9 go the right way. This met our marks.", "The ratio c/a, against AlScN, AlBN, GaScN and ZnMgO films: 0.9% off on 20 values (mark 1.5%); the changes are 33% off; 12 of 12 go the right way. This met our marks.", "The HSE06 gap, against AlScN, AlBN, AlYN and ZnMgO films: 12% off on 13 values (mark 10%); the changes are 39% off; 7 of 8 go the right way. This missed our marks.", "The dopant's share past which rock salt is lower than wurtzite, against where it first appears in films: 33% off on 4 values (mark 25%). This missed our marks. It's 49% against 35 to 40% in AlScN, 37% against 58% in ZnMgO, and 19% against 30% in AlCrN.", "Other dopants weren't checked, nor the effects of vacancies or strain.", "VASP's r²SCAN+rVV10 differs by 1% on 7 energies (of 339 meV per formula unit on average).", "In undoped crystals, on 33 energies (of 350 meV per formula unit on average), the differences from the RPA are 3% for r²SCAN+rVV10, 5% for r²SCAN, 9% for PBEsol, 6% for LDA and 4% for HSE06.", "A doped cell's stress-free phases are searched twice, the second time harder. So a lower form may remain.", "Another quasi-random arrangement of the dopants changed 36 energies between phases by 5% on average, and 27 meV per formula unit at most."], "energy_over_the_rock_salt_phase_meV_per_formula_unit": {"zinc blende": {"r²SCAN+rVV10": -167.6, "r²SCAN": -200.0, "PBEsol": -105.4, "LDA": -83.9, "HSE06": -185.2, "methods_agree_on_the_sign": "yes"}}, "lowest_of_these": {"r²SCAN+rVV10": "zinc blende", "r²SCAN": "zinc blende", "PBEsol": "zinc blende", "LDA": "zinc blende", "HSE06": "zinc blende", "note": "In r²SCAN+rVV10 a cell that isn't counted as its phase lies lower still: the wurtzite start's end."}, "phases": {"wurtzite": {"search": "PET-MAD relaxed 27 starts, of which 0 kept this phase, and r²SCAN+rVV10 refined 2.", "not_found": "In r²SCAN+rVV10 it had 1 of its 24 columns turn over. It ended with a mean buckling of 0.59 Å, 0 columns flat, and its atoms 0.19 Å rms sideways from their sites. That end lies at -196.8 meV per formula unit from the rock salt phase."}, "rock salt": {"search": "PET-MAD relaxed 51 starts, of which 51 kept this phase, and r²SCAN+rVV10 refined 4.", "r²SCAN+rVV10": {"a_A": 4.353, "volume_per_cation_site_A3": 20.62, "by_element": {"Al": {"coordination": 4.6, "bond_A": 1.996, "bader_charge_e": 2.5}, "V": {"coordination": 3.8, "bond_A": 1.853, "bader_charge_e": 1.97}, "Ca": {"coordination": 5.5, "bond_A": 2.348, "bader_charge_e": 1.42}, "N": {"coordination": 3.9, "bond_A": 1.991, "bader_charge_e": -2.16}}}, "r²SCAN": {"a_A": 4.371}, "PBEsol": {"a_A": 4.332}, "LDA": {"a_A": 4.283}, "gap_eV": {"r²SCAN+rVV10": 1.24, "r²SCAN": 1.33, "PBEsol": 0.84, "LDA": 0.7, "HSE06": 2.16}}, "zinc blende": {"search": "PET-MAD relaxed 51 starts, of which 51 kept this phase, and r²SCAN+rVV10 refined 2.", "r²SCAN+rVV10": {"a_A": 4.58, "volume_per_cation_site_A3": 24.02, "by_element": {"Al": {"coordination": 3.8, "bond_A": 1.9, "bader_charge_e": 2.48}, "V": {"coordination": 3.6, "bond_A": 1.814, "bader_charge_e": 1.96}, "Ca": {"coordination": 3.9, "bond_A": 2.286, "bader_charge_e": 1.43}, "N": {"coordination": 3.1, "bond_A": 1.894, "bader_charge_e": -2.15}}}, "r²SCAN": {"a_A": 4.588}, "PBEsol": {"a_A": 4.583}, "LDA": {"a_A": 4.542}, "gap_eV": {"r²SCAN+rVV10": 0.83, "r²SCAN": 0.84, "PBEsol": 0.67, "LDA": 0.65, "HSE06": 1.66}}}, "r²SCAN+rVV10_structure_of_the_wurtzite_start's_end": {"cell_A": [[9.795, 0.0, 0.0], [0.0, 11.31, 0.0], [0.0, 0.0, 10.484]], "fractional_positions": {"Al": "0.9961 0.0118 0.9743; 0.1614 0.2463 0.9825; 0.9886 0.0001 0.5034; 0.1602 0.2564 0.4990; 0.9954 0.1672 0.7444; 0.1613 0.4148 0.7550; 0.9991 0.6686 0.2674; 0.1646 0.9185 0.2640; 0.9950 0.4892 0.5160; 0.9892 0.6640 0.7399; 0.1583 0.9304 0.7550; 0.3371 0.1653 0.2646; 0.5110 0.4242 0.2290; 0.5112 0.2543 0.4745; 0.3327 0.5031 0.0115; 0.5037 0.7365 0.9135; 0.5049 0.9240 0.2832; 0.5011 0.9244 0.7477; 0.8247 0.2468 0.9741; 0.6675 0.1542 0.2652; 0.6728 0.0040 0.5075; 0.8364 0.2497 0.5036; 0.6708 0.1603 0.7403; 0.8277 0.4125 0.7433; 0.6650 0.5076 0.0034; 0.8259 0.9209 0.2710; 0.6845 0.4875 0.4979; 0.8375 0.7546 0.5014; 0.6826 0.6540 0.7418; 0.8354 0.9193 0.7460", "V": "0.0015 0.1502 0.2405; 0.1533 0.7521 0.5029; 0.3310 0.1668 0.7344; 0.3288 0.6800 0.2648; 0.3224 0.6605 0.7485; 0.6757 0.6748 0.2652", "Ca": "0.1616 0.4092 0.2452; 0.9945 0.4989 0.9822; 0.1681 0.7581 0.9994; 0.3375 0.0054 0.0082; 0.4968 0.2453 0.0091; 0.3244 0.0104 0.4900; 0.5098 0.4126 0.7820; 0.3413 0.4819 0.4890; 0.5091 0.7425 0.5014; 0.6687 0.9979 0.0018; 0.8301 0.4107 0.2496; 0.8325 0.7518 0.0004", "N": "0.9969 0.9920 0.2002; 0.1616 0.2082 0.1688; 0.0027 0.1587 0.4265; 0.1383 0.4085 0.4577; 0.0003 0.0068 0.6813; 0.1630 0.2479 0.6853; 0.9966 0.1783 0.9270; 0.1973 0.4042 0.9393; 0.9969 0.5294 0.1928; 0.1713 0.7558 0.2221; 0.9998 0.6655 0.4585; 0.1300 0.8991 0.4436; 0.9972 0.4944 0.7014; 0.1660 0.7586 0.6804; 0.0053 0.6742 0.9050; 0.1508 0.9408 0.9268; 0.3320 0.9974 0.2425; 0.5063 0.2410 0.2229; 0.3279 0.2077 0.4353; 0.5428 0.4118 0.4133; 0.3301 0.0045 0.7090; 0.4941 0.2271 0.6717; 0.3149 0.1817 0.8966; 0.4989 0.4363 0.0193; 0.3446 0.5327 0.2064; 0.4976 0.7530 0.2507; 0.2998 0.6784 0.4392; 0.5211 0.9284 0.4570; 0.3100 0.5152 0.7032; 0.4897 0.7327 0.7181; 0.3425 0.6471 0.9195; 0.4970 0.8931 0.9196; 0.6650 0.9950 0.2226; 0.8452 0.2099 0.1782; 0.6801 0.1662 0.4465; 0.8428 0.4076 0.4643; 0.6691 0.9970 0.6894; 0.8363 0.2456 0.6847; 0.6747 0.1750 0.9118; 0.7951 0.4059 0.9288; 0.6636 0.5390 0.1867; 0.8317 0.7580 0.2288; 0.7024 0.6484 0.4313; 0.8335 0.9181 0.4517; 0.6826 0.5041 0.6743; 0.8282 0.7529 0.6811; 0.6560 0.6467 0.9155; 0.8533 0.9308 0.9173"}}, "run_times": ["one phase's search with PET-MAD, and its r²SCAN+rVV10 relaxations in our DFT code, 6 runs (96 atoms): 123 to 491 s each on 8 vCPUs (Intel Xeon).", "r²SCAN+rVV10 single points in our DFT code, with a search for lower electronic states and Bader charges (96 atoms): 571 s on 8 vCPUs (AMD EPYC).", "the phases, bands and saddle relaxed again in r²SCAN, in our DFT code, with steps from PET-MAD (96 atoms): 69 s on 8 vCPUs (AMD EPYC).", "r²SCAN single points in our DFT code, with a search for lower electronic states (96 atoms): 130 s on 8 vCPUs (AMD EPYC).", "the phases, bands and saddle relaxed again in PBEsol, in our DFT code, with steps from PET-MAD (96 atoms): 191 s on 8 vCPUs (Intel Xeon).", "PBEsol single points in our DFT code, with a search for lower electronic states (96 atoms): 492 s on 8 vCPUs (Intel Xeon).", "the phases, bands and saddle relaxed again in LDA, in our DFT code, with steps from PET-MAD (96 atoms): 118 s on 8 vCPUs (AMD EPYC).", "LDA single points in our DFT code, with a search for lower electronic states (96 atoms): 279 s on 8 vCPUs (Intel Xeon).", "HSE06 single points in our DFT code, with a search for lower electronic states (96 atoms): 1,351 s on 16 vCPUs (AMD EPYC)."]}